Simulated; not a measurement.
{"formula": "Au9ZnIn2", "space_group": "P-1", "property": "orbital make-up of the electronic states", "method": {"name": "r²SCAN, with Löwdin's projections of the states", "program": "our DFT code", "known_error": "In our tests on 61 crystals, our DFT code and VASP agreed within 0.05 eV on a centre and 1 point on a share nine times in ten, but another choice of orbitals often changes a share by 10 to 60% of itself, and typically moves a centre by 0.1 eV, or by 0.3 for an early metal's d and 0.7 for a metal's p."}, "notes": ["Our DFT code projects the states on free atoms' orbitals, made orthogonal by Löwdin's method, and our own script averages over energy, so counts and shares are approximate.", "A shell's centre is the mean energy of the middle 80% of its filled states, over all its element's atoms, and its marks are the means around their 10% and 90% points. Its count includes its share of the bonds, so a formally empty shell has one too.", "In our tests against measurement (in arXiv:1505.05245 and arXiv:2007.11150), r²SCAN put the d states of Zn and Cd 1.6 to 3.2 eV too high.", "Energies are from the Fermi level, and states are counted down to −12 eV, or −17 for Zn 3d, In 5s and In 5p. A shell may have gaps between its marks, so its centre is a mean and needn't be a level. Weight in a distant band can pull a mark far out, and the centre too.", "Densities of states are of both spins, and are converged to about 5%, except beside narrow peaks and in dips. Those at the Fermi level are averaged over about 0.1 eV, so beside a steep edge they take in its tail.", "These states are calculated without spin–orbit coupling, which would split Au 5d and In 5p."], "caution": "Some of these results are doubtful; see the notes after them.", "values": {"filled_shells": {"Au 5d": {"electrons_per_atom": 9.7, "centre_eV": -4.58, "lower_mark_eV": -6.4, "upper_mark_eV": -2.9}, "Zn 3d": {"electrons_per_atom": 10.0, "centre_eV": -7.7, "lower_mark_eV": -8.0, "upper_mark_eV": -6.6}, "In 5s": {"electrons_per_atom": 1.4, "centre_eV": -5.85, "lower_mark_eV": -8.8, "upper_mark_eV": -1.1}, "In 5p": {"electrons_per_atom": 2.4, "centre_eV": -3.96, "lower_mark_eV": -7.3, "upper_mark_eV": -0.6}}, "states_at_the_fermi_level_per_eV_per_atom": 0.26, "mean_states_per_eV_per_atom_in_ranges_from_the_fermi_level": {"−1.5 to 0 eV": 0.29, "−0.3 to 0 eV": 0.25, "0 to 0.3 eV": 0.27, "0 to 1.5 eV": 0.28}, "shares_at_the_fermi_level_percent": {"In 5p": 25, "Au 5d": 21, "In 5s": 7, "the rest": 47}, "states_at_the_fermi_level_per_eV_per_atom_of_its_element": {"Au 5d": 0.071, "Zn 3d": 0.004, "In 5s": 0.1, "In 5p": 0.39}}, "structure": {"cell": {"a": 5.269, "b": 6.465, "c": 7.503, "alpha": 72.75, "beta": 73.82, "gamma": 73.08}, "sites": [["Au", "1a", 0, 0, 0], ["Au", "2i", 0.1464, 0.5378, 0.1116], ["Au", "2i", 0.1566, 0.0962, 0.3027], ["Au", "2i", 0.1851, 0.6401, 0.4436], ["Au", "2i", 0.3338, 0.1989, 0.671], ["Zn", "1d", 0.5, 0, 0], ["In", "2i", 0.3933, 0.698, 0.7336]], "relaxed_in": "r²SCAN", "starting_structure": "a calculated one from the Alexandria database"}, "ground_state": {"method": "r²SCAN", "program": "our DFT code", "energy_above_hull_meV_per_atom": 40, "magnetic_order": "none"}, "notes_on_the_results": {"notes": ["Within 1.5 eV of the Fermi level the density of states, per eV and atom and averaged over about 0.1 eV, is highest (0.33) at −1.10 eV. Within 1.5 eV of the Fermi level it is lowest (0.25) at −0.20 eV.", "The rest of the states lies in shells that aren't named, such as most elements' outer s, or in no orbital, as between the atoms. At the Fermi level it is so large that the named shells are a poor description. Most metals' empty p shells aren't projected on, so their neighbours' counts and shares take in part of that weight.", "The remaining notes are on the crystal's structure and ground state.", "The crystal's relaxation moved far from the starting structure."]}, "run_times": {"this_property": ["Our DFT code, r²SCAN single point with density of states (12 atoms, 210 k-points, 1,430-point k-mesh for the density of states): 2.4 min on 16 vCPUs (Intel Xeon)."]}}